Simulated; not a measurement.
{"formula": "Mn5Ti3O16", "space_group": "Cm", "property": "electric field gradients and quadrupole couplings", "method": {"name": "r²SCAN+U (U = 1.7 eV on Mn and 1.4 eV on Ti)", "program": "dft", "known_error": "In our tests on 74 crystals, none a known magnet or with a U, 83 quadrupole couplings lay typically 10% from the measured ones, but small ones can be far off, and in four salts with nearly degenerate d orbitals Fe's Mössbauer splittings were mostly 1.6 to 3 times too large."}, "notes": ["The gradients are for atoms at rest. Vzz is the tensor's principal value of largest size. A coupling is the size of eQVzz/h, for the isotope's tabulated quadrupole moment Q (Stone, IAEA, INDC(NDS)-0833, 2021). A site's number counts its element's sites in the structure's order.", "The gradients are those of the magnetic state, whose order, uneven filling of the orbitals or slight distortion can give a site a gradient or an asymmetry that the structure's symmetry forbids. Where it makes a site's atoms differ, the largest is given. An NQR line leaves out the hyperfine field of that order, which would split it.", "The remaining notes are on the crystal's structure and ground state.", "In our tests on oxides, the gap in r²SCAN with a U missed measured ones by 0.5 eV on average, and was about as often too wide as too narrow.", "r²SCAN+U can choose the wrong magnetic order, or give one to a crystal that really has none."], "caution": "Some of these results are doubtful; see the notes after them.", "structure": {"cell": {"a": 10.016, "b": 5.795, "c": 8.722, "beta": 90.96}, "sites": [["Mn", "2a", 0, 0, 0], ["Mn", "2a", 0.1599, 0, 0.2735], ["Mn", "2a", 0.4955, 0, 0.7703], ["Mn", "4b", 0.4156, 0.2481, 0.4992], ["Ti", "2a", 0.6679, 0, 0.4927], ["Ti", "4b", 0.2501, 0.2502, 0.9955], ["O", "2a", 0.1579, 0, 0.8862], ["O", "2a", 0.3028, 0, 0.1362], ["O", "2a", 0.3522, 0, 0.6263], ["O", "2a", 0.4908, 0, 0.3889], ["O", "2a", 0.6554, 0, 0.892], ["O", "2a", 0.8349, 0, 0.1049], ["O", "2a", 0.8358, 0, 0.6048], ["O", "2a", 0.9964, 0, 0.3928], ["O", "4b", 0.0649, 0.284, 0.6319], ["O", "4b", 0.0869, 0.2114, 0.1319], ["O", "4b", 0.244, 0.2436, 0.3912], ["O", "4b", 0.415, 0.2435, 0.8907]], "relaxed_in": "r²SCAN+U (U = 1.7 eV on Mn and 1.4 eV on Ti)", "starting_structure": "a calculated one from the Alexandria database"}, "values": {"sites": {"Mn1": {"Vzz_1e21_V_per_m2": -1.16, "asymmetry": 0.24, "Vzz_axis": "towards a neighbouring O", "isotope": "55Mn", "quadrupole_coupling_size_MHz": 9.25, "highest_NQR_line_MHz": 2.74}, "Mn2": {"Vzz_1e21_V_per_m2": -0.85, "asymmetry": 0.1, "Vzz_axis": "at 45° to its shortest bond (to O)", "isotope": "55Mn", "quadrupole_coupling_size_MHz": 6.78, "highest_NQR_line_MHz": 2.03}, "Mn3": {"Vzz_1e21_V_per_m2": -1.07, "asymmetry": 0.2, "Vzz_axis": "along c", "isotope": "55Mn", "quadrupole_coupling_size_MHz": 8.5, "highest_NQR_line_MHz": 2.53}, "Mn4": {"Vzz_1e21_V_per_m2": 1.95, "asymmetry": 0.27, "Vzz_axis": "at 80° to its shortest bond (to O)", "isotope": "55Mn", "quadrupole_coupling_size_MHz": 15.6, "highest_NQR_line_MHz": 4.61}, "Ti1": {"Vzz_1e21_V_per_m2": 4.27, "asymmetry": 0.36, "isotope": "49Ti", "quadrupole_coupling_size_MHz": 25.5, "highest_NQR_line_MHz": 5.4}, "Ti2": {"Vzz_1e21_V_per_m2": 3.69, "asymmetry": 0.59, "isotope": "49Ti", "quadrupole_coupling_size_MHz": 22.0, "highest_NQR_line_MHz": 4.55}, "O1": {"Vzz_1e21_V_per_m2": 5.93, "asymmetry": 0.31, "isotope": "17O", "quadrupole_coupling_size_MHz": 3.67, "highest_NQR_line_MHz": 1.08}, "O2": {"Vzz_1e21_V_per_m2": 5.6, "asymmetry": 0.26, "isotope": "17O", "quadrupole_coupling_size_MHz": 3.47, "highest_NQR_line_MHz": 1.03}, "O3": {"Vzz_1e21_V_per_m2": -3.76, "asymmetry": 0.02, "isotope": "17O", "quadrupole_coupling_size_MHz": 2.33, "highest_NQR_line_MHz": 0.698}, "O4": {"Vzz_1e21_V_per_m2": -6.54, "asymmetry": 0.55, "isotope": "17O", "quadrupole_coupling_size_MHz": 4.05, "highest_NQR_line_MHz": 1.15}, "O5": {"Vzz_1e21_V_per_m2": 5.13, "asymmetry": 0.54, "isotope": "17O", "quadrupole_coupling_size_MHz": 3.18, "highest_NQR_line_MHz": 0.906}, "O6": {"Vzz_1e21_V_per_m2": 5.06, "asymmetry": 0.09, "isotope": "17O", "quadrupole_coupling_size_MHz": 3.14, "highest_NQR_line_MHz": 0.939}, "O7": {"Vzz_1e21_V_per_m2": -5.84, "asymmetry": 0.54, "isotope": "17O", "quadrupole_coupling_size_MHz": 3.61, "highest_NQR_line_MHz": 1.03}, "O8": {"Vzz_1e21_V_per_m2": -10.1, "asymmetry": 0.17, "isotope": "17O", "quadrupole_coupling_size_MHz": 6.27, "highest_NQR_line_MHz": 1.87}, "O9": {"Vzz_1e21_V_per_m2": -6.91, "asymmetry": 0.56, "isotope": "17O", "quadrupole_coupling_size_MHz": 4.27, "highest_NQR_line_MHz": 1.22}, "O10": {"Vzz_1e21_V_per_m2": -6.78, "asymmetry": 0.55, "isotope": "17O", "quadrupole_coupling_size_MHz": 4.2, "highest_NQR_line_MHz": 1.2}, "O11": {"Vzz_1e21_V_per_m2": 6.57, "asymmetry": 0.84, "isotope": "17O", "quadrupole_coupling_size_MHz": 4.07, "highest_NQR_line_MHz": 1.1}, "O12": {"Vzz_1e21_V_per_m2": 6.47, "asymmetry": 0.88, "isotope": "17O", "quadrupole_coupling_size_MHz": 4.0, "highest_NQR_line_MHz": 1.08}}}, "ground_state": {"method": "r²SCAN+U", "program": "dft", "energy_above_hull_meV_per_atom": 86, "magnetic_order": "ferrimagnetic"}, "notes_on_the_results": {"notes": ["By Löwdin's projections, Mn1's d orbitals hold 4.99 electrons, and dxy + dx²−y² − (dxz + dyz)/2 − dz² is 0.00, with z along the axis of Vzz; Mn3's d orbitals hold 4.94 electrons, and dxy + dx²−y² − (dxz + dyz)/2 − dz² is −0.01, with z along the axis of Vzz; Mn4's d orbitals hold 4.97 electrons, and dxy + dx²−y² − (dxz + dyz)/2 − dz² is +0.01, with z along the axis of Vzz. These counts move charge from anions to cations, so they compare only between sites with like neighbours, and to about 0.03 electron. A positive imbalance makes Vzz more positive, but uneven p orbitals, which aren't counted, often outweigh it.", "Where the asymmetry is near 1, Vzz's sign and axis say little."]}, "run_times": {"this_property": ["r²SCAN+U single point with electric field gradients (24 atoms, 196 k-points, spin-polarised): 71 s on 16 vCPUs (AMD EPYC).", "r²SCAN+U single point (24 atoms, 196 k-points, spin-polarised): 80 s on 16 vCPUs (AMD EPYC).", "Together these used 40 vCPU-minutes."]}}